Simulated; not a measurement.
{"formula": "TlCrVCl6", "space_group": "P-31c", "property": "magnetic ground state among collinear orders", "method": {"name": "r²SCAN+U+rVV10 (U = 1 eV on Cr and 1 eV on V)", "program": "dft", "known_error": "On oxides and halides with a U in our tests, it told rightly whether a magnet has a net moment or is an antiferromagnet in 158 of 184, missed measured ordered moments by 0.3 μB on average, and gave an order to 10 of 11 that really have none. Its competing phases and elements may have used any of our builds. Put on one zero, their energies agreed within 0.13 meV per atom in nine of ten, but about one magnetic run in fifty ended in another state."}, "notes": ["The moments are spins alone, and a site's is that within a sphere whose radius is about 0.4 of its atom's shortest bond.", "The values with spin–orbit coupling rest on a further run, with no atom moved and the spins started along c. All the others leave it out.", "In our tests on five chlorides and bromides, the gap in r²SCAN with a U was up to 1.5 eV too narrow."], "caution": "Some of these results are doubtful; see the notes after them.", "values": {"magnetic_order": "ferromagnetic", "kind_of_order_is_decided_in_this_method": false, "net_moment_μB_per_formula_unit": 6.0, "magnetisation_T": 0.29, "site_moments_μB": {"Cr": 2.82, "V": 2.45}, "with_spin_orbit": {"sizes_of_spin_moments_μB": {"Cr": 2.82, "V": 2.45}, "net_spin_moment_μB_per_formula_unit": 6.0}, "without_it_on_the_same_k_points": {"sizes_of_spin_moments_μB": {"Cr": 2.82, "V": 2.45}, "net_spin_moment_μB_per_formula_unit": 6.0}, "list_of_orders": [{"order": "parallel spins", "energy_meV_per_magnetic_atom": 0}, {"order": "spins opposed in none of the Cr–V pairs at 3.62 Å and half at 7.04 Å", "energy_meV_per_magnetic_atom": 0.2}, {"order": "spins opposed in none of the Cr–V pairs at 3.62 Å and all at 7.04 Å", "energy_meV_per_magnetic_atom": 0.3}, {"order": "spins opposed in 1/3 of the Cr–V pairs at 3.62 Å and all at 7.04 Å", "energy_meV_per_magnetic_atom": 7.8}, {"order": "spins opposed in all of the Cr–V pairs at 3.62 Å and none at 7.04 Å", "energy_meV_per_magnetic_atom": 24}, {"order": "Cr opposed to V (spins opposed in all of the Cr–V pairs at 3.62 Å and all at 7.04 Å)", "energy_meV_per_magnetic_atom": 24}]}, "structure": {"cell": {"a": 6.264, "c": 14.088}, "sites": [["Tl", "2b", 0, 0, 0], ["Cr", "2c", "1/3", "2/3", 0.25], ["V", "2d", "2/3", "1/3", 0.25], ["Cl", "12i", 0.0133, 0.3701, 0.1533]], "relaxed_in": "r²SCAN+U+rVV10 (U = 1 eV on Cr and 1 eV on V)", "starting_structure": "a calculated one from the Alexandria database"}, "ground_state": {"method": "r²SCAN+U+rVV10", "program": "dft", "energy_above_hull_meV_per_atom": 35}, "notes_on_the_results": {"notes": ["By their coarse meshes of k-points, the list's energies can be several meV off.", "The magnetic order is undecided, since the lowest states are too close to rank with confidence. One of them has opposed spins and no net moment, and the values are for another.", "This is the lowest state found from 15 collinear starts. The list's distances and energies, per Cr or V atom, are from rougher runs with fewer k-points, on the structure relaxed from parallel spins. The gap depends on the order: in r²SCAN+U+rVV10 and on the same k-points, another state, with opposed spins and no net moment, has a gap that is 0.12 eV wider. The list leaves out further states, from +7.9 up."]}}